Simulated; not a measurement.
{"formula": "RbCoF3", "space_group": "Pm-3m", "property": "the optical frequencies, with the atoms that move in each", "method": {"name": "lattice dynamics at Γ, starting from the crystal as relaxed in r²SCANh", "program": "our DFT code", "run_in": "r²SCANh", "as_run": ["Our DFT code calculated the vibrations at Γ from displacements in r²SCANh, for the relaxed crystal, in its magnetic order and averaged over that order's domains. The force constants come from a coarser k-mesh than usual, on which soft polar vibrations come out too soft."], "in_general": "The harmonic frequencies at the zone centre of the primitive cell are calculated in the ground state's own method and magnetic order, for a metal or an insulator. They leave out the longitudinal shift, anharmonicity and the rest of the zone, so they can't show that a crystal is stable. Against 15 or more crystals' measurements, r²SCAN's and HSE06's highest frequency was typically 2 or 3% off, more if soft. Our DFT code gives the force constants, or VASP the forces on displaced atoms, from which our own scripts take them. The scripts impose the crystal's symmetry and the acoustic sum rule, and find the modes."}, "notes": ["Our DFT code calculated the vibrations at Γ from displacements in r²SCANh, for the relaxed crystal, in its magnetic order and averaged over that order's domains. The force constants come from a coarser k-mesh than usual, on which soft polar vibrations come out too soft."], "values": {"lowest_optical_vibration_at_Γ_in_cm⁻¹": 127, "highest_vibration_at_Γ_without_the_longitudinal_shift_in_cm⁻¹": 391}, "structure": {"cell": {"a": 4.106}, "sites": [["Rb", "1a", 0, 0, 0], ["Co", "1b", 0.5, 0.5, 0.5], ["F", "3c", 0, 0.5, 0.5]], "relaxed_in": "r²SCANh", "starting_structure": "a calculated one from the Materials Cloud three-dimensional crystals database, as copied in the data set Massive Atomic Diversity"}, "notes_on_the_results": {"notes": ["Optical vibrations at Γ in cm⁻¹, each with the element that has the largest share of its kinetic energy: 127 (×3, 56% Rb), 199 (×3, 100% F), 233 (×3, 71% F), 391 (×3, 86% F). In a polar crystal these are the transverse frequencies.", "Each element's frequency in cm⁻¹, if one of its atoms moved in every primitive cell, all in step, with the other atoms held, as a root mean square over sites and directions: Rb 99, Co 202 and F 266. The root mean square of all the frequencies at Γ, with the three acoustic ones as zero, is 229 cm⁻¹."]}, "run_times": {"this_calculation": ["Our DFT code, r²SCANh finite-difference Γ-point phonons with their ground state (10 atoms, 3×3×3 k-mesh, spin-polarised): 7.0 min on 16 vCPUs (AMD EPYC)."]}}